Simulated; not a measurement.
{"formula": "La5Ru3Al2", "space_group": "I2_13", "property": "surface energy and work function", "of": {"face": "(1 1 0)", "terminations": ["Al, with Ru at 0.35 Å beneath it as cut", "LaAl, with La at 0.42 Å beneath it as cut"]}, "method": {"name": "r²SCAN on a slab", "program": "dft", "known_error": "In our r²SCAN tests, work functions were 0.2 eV too low on average and up to 0.7 (37 faces of 16 crystals), and five elements' mean surface energies within 21% of measurement; compounds' are untested."}, "notes": ["The surface stress is rough: in our test on one face of a metal, it went from 0.8 to 1.9 N/m with the mesh and the thickness.", "The cut breaks 15.7 La–La (3.56 to 4.00 Å), 10.0 La–Al (3.23 to 3.39 Å), 10.0 La–Ru (2.80 to 3.40 Å) and 2.9 Ru–Al (2.63 Å) bonds per nm², for the two new faces together.", "The slab's two sides differ, so its energy and stress are their means, and any pair of numbers is in the order of the terminations.", "The slab is bare and stoichiometric. A learned potential (PET-OMat) chose its cut and starting positions, from which r²SCAN relaxed it, with its middle held. A reconstruction may have been missed, and no other thickness was tried."], "structure": {"cell": {"a": 9.952}, "sites": [["La", "8a", 0.1049, 0.1049, 0.1049], ["La", "12b", 0.4405, 0, 0.25], ["Ru", "12b", 0.8655, 0, 0.25], ["Al", "8a", 0.2924, 0.2924, 0.2924]], "relaxed_in": "r²SCAN", "starting_structure": "a calculated one from the Materials Project", "slab": {"atoms": 40, "thickness_A": 14.1, "surface_cell": {"a": 8.62, "b": 8.62, "gamma": 109.5}}}, "values": {"mean_surface_energy_J_per_m2": 1.07, "work_function_eV": [3.14, 3.2], "mean_tensile_surface_stress_averaged_over_directions_N_per_m": 0.5, "outer_atoms_move_out_from_slab_middle_A": [{"Al": -0.23}, {"La": -0.16, "Al": -0.22}]}, "ground_state": {"method": "r²SCAN", "program": "dft", "energy_above_hull_meV_per_atom": 0, "magnetic_order": "none"}, "notes_on_the_results": {"notes": ["Another cut of this face gives 1.06 J/m²."]}, "run_times": {"this_property": ["The learned potential PET-OMat, first guess at the structure, which DFT may not use (20 atoms): 9 s on 4 vCPUs (AMD EPYC).", "The learned potential PET-OMat, screening and relaxations of candidate slabs, 4 runs (at most 112 atoms): from 58 s (1 face) to 3.5 min (9 faces) on 16 vCPUs, summing to 8.4 min.", "r²SCAN relaxation in a fixed cell, 6 runs (cell with vacuum): from 3.9 min (40 atoms, 25 k-points, 7 steps) to 10 min (60 atoms, 15 k-points, 12 steps) on 16 vCPUs (AMD EPYC), summing to 35 min.", "r²SCAN single point, 10 runs: from 2.4 min (40 atoms, 49 k-points, cell with vacuum) to 5.0 min (40 atoms, 240 k-points) on 16 vCPUs (AMD EPYC), summing to 36 min.", "Together these used 21 vCPU-hours.", "These runs were for 6 cuts of its faces together."]}}